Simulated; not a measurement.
{"formula": "In2SnTeO8", "space_group": "Cmmm", "property": "band gap under pressure", "method": {"name": "r²SCAN, from cells of slightly less and more volume with the shape and atoms relaxed, at 0 K", "program": "dft", "known_error": "In our tests of r²SCAN on nine mostly stiff crystals without moments, the gap's dE/d ln V was on average 1.0 eV from the measured one and its dE/dP 7 meV per GPa, though a soft crystal's error per GPa can be many times that."}, "notes": ["The slopes leave out spin–orbit coupling, which can change them.", "The remaining notes are on the crystal's structure and ground state.", "The gap of an oxide of Zn, Cd, In or tetravalent Sn in r²SCAN is often half the real one."], "values": {"gap_slope_with_pressure_meV_per_GPa": 47.7, "gap_slope_with_log_volume_eV": -8.23, "least_direct_gap_slope_with_log_volume_eV": -8.23, "hydrostatic_bulk_modulus_GPa": 172}, "structure": {"cell": {"a": 6.654, "b": 6.955, "c": 6.425}, "sites": [["In", "4k", 0, 0, 0.2501], ["Sn", "2b", 0.5, 0, 0], ["Te", "2c", 0.5, 0, 0.5], ["O", "4g", 0.2028, 0, 0], ["O", "4h", 0.2121, 0, 0.5], ["O", "8n", 0, 0.3172, 0.2696]], "relaxed_in": "r²SCAN", "starting_structure": "a calculated one from the Alexandria database"}, "ground_state": {"method": "r²SCAN", "program": "dft", "energy_above_hull_meV_per_atom": 49, "band_gap_eV": 1.36, "band_gap_with_spin_orbit_eV": 1.37, "magnetic_order": "none"}, "notes_on_the_results": {"notes": ["With 2% less and more volume (steps of 0.02 in ln V), and the shape and atoms relaxed, the pressure changes by +3.66 and −3.24 GPa, which is a bulk modulus of 172 GPa. Each 1% of volume changes a by 0.29%, b by 0.54% and c by 0.17%.", "The r²SCAN gap changes by +169 meV when squeezed and by −160 meV when stretched, so dE/d ln V is −8.23 eV and dE/dP is 47.7 meV per GPa.", "The gap stays direct, so the least direct gap has nearly the same slope."]}, "run_times": {"this_property": ["r²SCAN relaxation in a fixed cell, 6 runs (12 atoms, 256 k-points): from 5 s (1 step) to 13 s (5 steps) on 16 vCPUs (AMD EPYC), summing to 58 s.", "r²SCAN single point with band energies, 3 runs (12 atoms, 72 k-points): from 7 s to 8 s (both of those: bands at 54 k-points) on 4 vCPUs (AMD EPYC), summing to 22 s.", "Together these used 17 vCPU-minutes."]}}